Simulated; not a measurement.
{"formula": "Tl3AsSe3", "space_group": "R3m", "property": "the elastic constants, and the bulk, shear and Young's moduli", "method": {"name": "small strains, starting from the crystal as relaxed in BEEF-vdW", "program": "VASP 6.6.1", "run_in": "BEEF-vdW", "as_run": ["VASP strained the relaxed crystal, in BEEF-vdW."], "in_general": "The cell is strained slightly along each independent direction, its atoms are relaxed, and the elastic constants are read from the stresses, in the ground state's own method and magnetic order. The moduli are Hill's means for a dense polycrystal at 0 K. They say how a perfect crystal gives at first, and nothing of when it yields or breaks. Our DFT code, VASP or ABINIT gives the forces and stresses, and our own scripts fit the constants to them. Outside our DFT code they also relax the atoms, and they correct VASP's stress for its cutoff."}, "notes": ["VASP strained the relaxed crystal, in BEEF-vdW."], "values": {"bulk_modulus_in_GPa": 11, "shear_modulus_in_GPa": 4, "Young's_modulus_in_GPa": 10}, "structure": {"cell": {"a": 10.419, "c": 7.322}, "sites": [["Tl", "9b", 0.134, 0.866, 0], ["As", "3a", 0, 0, 0.5864], ["Se", "9b", 0.1222, 0.8778, 0.4441]], "relaxed_in": "BEEF-vdW", "starting_structure": "a calculated one from the Materials Project"}, "notes_on_the_results": {"notes": ["Elastic constants in GPa (atoms relaxed under strains of about 1%, x along a and y in the plane of a and b): C₁₁ = 15.6, C₁₂ = 8.0, C₁₃ = 9.3, C₃₃ = 17.3, C₄₄ = 4.3, C₁₄ = 0.7.", "A polycrystal, by Hill's mean: bulk modulus 11.2 GPa, shear modulus 3.9 GPa, Young's modulus 10.4 GPa, Poisson's ratio 0.35."]}, "run_times": {"this_calculation": ["The learned potential PET-OMat, finite-difference Hessian to precondition DFT's relaxation, 5 runs (7 atoms): 6 to 9 s each on 4 vCPUs (AMD EPYC), summing to 40 s.", "VASP, BEEF-vdW relaxation in a fixed cell for the elastic constants, 5 runs (7 atoms, 100 k-points): from 1.9 min (2 steps) to 5.2 min (4 steps) on 16 vCPUs (AMD EPYC), summing to 19 min.", "Together these used 5.1 vCPU-hours."]}}